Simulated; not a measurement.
{"formula": "V2WBr12", "space_group": "C2/m", "property": "Bader charges", "method": {"name": "r²SCAN+U+rVV10 (U = 1 eV on V and 3 eV on W), with Bader's analysis of the density", "program": "our DFT code", "known_error": "In our tests on over 100 crystals, our DFT code's and VASP's mean charges of an element differed by 0.01 e in the median, and by about 0.3 e at most, in perchlorates, where our DFT code's match a calculation with all the electrons."}, "notes": ["Sites are numbered by element in the order of the structure's list, and are given only where an element's atoms differ by 0.05 e or more.", "A Bader charge is not an oxidation state: in a salt it's usually smaller, and in an alloy it also counts how the atoms share the space.", "Our own script averages the atoms' charges, and gives any maximum of the density on a bond between two like atoms of a non-metal or metalloid to those atoms.", "The values leave out spin–orbit coupling.", "The remaining notes are on the crystal's structure and ground state.", "In our tests on five chlorides and bromides, the gap in r²SCAN with a U was up to 1.5 eV too narrow.", "r²SCAN+U+rVV10 can choose the wrong magnetic order, or give one to a crystal that really has none.", "With a U, an order of the d orbitals can distort a crystal far more than it really does."], "caution": "The crystal's structure or ground state is in some doubt; see the notes after the results.", "structure": {"cell": {"a": 6.467, "b": 11.039, "c": 11.973, "beta": 90.52}, "sites": [["V", "4g", 0, 0.3295, 0], ["W", "2c", 0, 0, 0.5], ["Br", "4i", 0.3099, 0, 0.3822], ["Br", "4i", 0.354, 0, 0.878], ["Br", "8j", 0.1567, 0.1575, 0.6188], ["Br", "8j", 0.1736, 0.1774, 0.1225]], "relaxed_in": "r²SCAN+U+rVV10 (U = 1 eV on V and 3 eV on W)", "starting_structure": "a calculated one, made by putting other elements into a structure from the Materials Project or the Crystallography Open Database and relaxing it with the learned potential PET-OMat"}, "values": {"mean_charges_e": {"V": 1.62, "W": 2.12, "Br": -0.45}, "charges_of_unlike_sites_e": {"Br1": -0.36, "Br2": -0.55, "Br3": -0.36, "Br4": -0.53}, "mean_basin_volumes_Å3": {"V": 10.2, "W": 12.4, "Br": 32.9}}, "ground_state": {"method": "r²SCAN+U+rVV10", "program": "our DFT code", "energy_above_hull_meV_per_atom": 1, "magnetic_order": "ferromagnetic", "kind_of_order_is_decided_in_this_method": false}, "notes_on_the_results": {"notes": ["The remaining notes are on the crystal's structure and ground state.", "The crystal's relaxation began in space group P-31m with 15 atoms in the primitive cell, and didn't keep that symmetry.", "The magnetic order is undecided, since the lowest states are too close to rank with confidence.", "The gap depends on the order: in r²SCAN+U+rVV10 and on the same k-points, another state, with opposed spins and no net moment, has a gap that is 0.23 eV wider."]}, "run_times": {"this_property": ["Our DFT code, r²SCAN+U+rVV10 single point with Bader charges (15 atoms, 96 k-points, spin-polarised): 73 s on 16 vCPUs (Intel Xeon)."]}}